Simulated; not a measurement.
{"formula": "YFe3CoB", "space_group": "P6/mmm", "property": "altermagnetism and spin splitting", "method": {"name": "r²SCAN", "program": "dft", "known_error": "Its classing of a given order agreed with a second analysis for all 137 antiferromagnets in our tests, so it is as sure as the calculated order and structure."}, "notes": ["In the calculated order, spins are parallel out to 2.94 Å, and opposed in all of the Fe–Fe pairs at 3.06 Å and in 4/5 at 3.98 Å. The real crystal's pattern can be another.", "The remaining notes are on the crystal's structure and ground state.", "r²SCAN puts the magnetic metals Cr, Fe and Co too low in energy beside many of their compounds, so one that has been made can seem unstable, most of all where that element is among its competing phases.", "r²SCAN can give a metal moments that are too large, or that the real one lacks, and can choose the wrong order."], "structure": {"cell": {"a": 5.095, "c": 7.022}, "sites": [["Y", "1a", 0, 0, 0], ["Y", "1b", 0, 0, 0.5], ["Fe", "6i", 0.5, 0, 0.2824], ["Co", "2c", "1/3", "2/3", 0], ["B", "2d", "1/3", "2/3", 0.5]], "relaxed_in": "r²SCAN", "starting_structure": "a calculated one from the Open Quantum Materials Database"}, "values": {"is_altermagnet": false, "largest_spin_moment_within_a_sphere_μB": 2.51, "best_other_order_less_best_altermagnet_meV_per_magnetic_atom": -268}, "measured": ["Measured: ordered moment 1.3 μB (for Fe, 300 K, 6i site, neutron diffraction)."], "ground_state": {"method": "r²SCAN", "program": "dft", "energy_above_hull_meV_per_atom": 81, "magnetic_order": "antiferromagnetic"}, "notes_on_the_results": {"notes": ["It isn't an altermagnet, since a translation takes one spin's atoms to the other's, which makes the two spins' bands the same at every k-point. Of the orders that were searched, the best altermagnet lies 268 meV per Fe or Co atom higher. That compares the best order of each sort on the structure and k-points of the search's rougher runs, and so leaves out what each gains by relaxing."]}}